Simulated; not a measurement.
{"formula": "La2Bi2OS4F", "space_group": "P-4m2", "property": "electric field gradients and quadrupole couplings", "method": {"name": "r²SCAN", "program": "dft", "known_error": "In our tests on 74 crystals, 83 quadrupole couplings of various elements lay typically 10% from the measured ones, and within 25% four times in five, though small ones can be far off."}, "notes": ["The gradients are for atoms at rest. Vzz is the tensor's principal value of largest size. A coupling is the size of eQVzz/h, for the isotope's tabulated quadrupole moment Q (Stone, IAEA, INDC(NDS)-0833, 2021, and for Bi arXiv:2503.19488). A site's number counts its element's sites in the structure's order. The gradients are calculated with harder PAW data than usual, which can change the gradients at elements other than Bi by about a tenth.", "Spin–orbit coupling is left out, which can move the gradients at and beside Bi. In our tests it moved some heavy elements' by next to nothing, and Bi's in Bi₂Se₃ by over half."], "structure": {"cell": {"a": 4.078, "c": 13.278}, "sites": [["La", "2g", 0, 0.5, 0.106], ["Bi", "2g", 0, 0.5, 0.6172], ["O", "1a", 0, 0, 0], ["S", "2g", 0, 0.5, 0.3796], ["S", "2g", 0, 0.5, 0.8142], ["F", "1b", 0.5, 0.5, 0]], "relaxed_in": "r²SCAN", "starting_structure": "a calculated one from the Materials Project"}, "values": {"sites": {"La": {"Vzz_1e21_V_per_m2": -10.8, "asymmetry": 0.62, "isotope": "139La", "quadrupole_coupling_size_MHz": 53.9, "highest_NQR_line_MHz": 11.1}, "Bi": {"Vzz_1e21_V_per_m2": 23.8, "asymmetry": 0.07, "Vzz_axis": "along c (towards a neighbouring S)", "isotope": "209Bi", "quadrupole_coupling_size_MHz": 243, "highest_NQR_line_MHz": 40.5}, "O": {"Vzz_1e21_V_per_m2": 0.13, "asymmetry": 0.0, "isotope": "17O", "quadrupole_coupling_size_MHz": 0.081, "highest_NQR_line_MHz": 0.024}, "S1": {"Vzz_1e21_V_per_m2": -8.48, "asymmetry": 0.0, "isotope": "33S", "quadrupole_coupling_size_MHz": 14.2, "highest_NQR_line_MHz": 7.11}, "S2": {"Vzz_1e21_V_per_m2": 6.44, "asymmetry": 0.23, "isotope": "33S", "quadrupole_coupling_size_MHz": 10.8, "highest_NQR_line_MHz": 5.45}, "F": {"Vzz_1e21_V_per_m2": 0.77, "asymmetry": 0.0}}}, "ground_state": {"method": "r²SCAN", "program": "dft", "energy_above_hull_meV_per_atom": 56, "magnetic_order": "none"}, "notes_on_the_results": {"notes": ["By Löwdin's projections, Bi's p orbital along the axis of Vzz holds 0.72 electrons, and the two across it 0.83 each on average. These counts move charge from anions to cations, so they compare only between sites with like neighbours, and to about 0.03 electron. In our tests an imbalance of under 0.2 electron followed the gradient poorly.", "At La, O, S1, S2 and F, a coarser mesh of k-points may change the gradient by up to a quarter, or by 0.04 × 10²¹ V/m² where it is small."]}, "run_times": {"this_property": ["r²SCAN single point with electric field gradients, 2 runs (10 atoms, 800 eV cutoff): 33 s (864 k-points) and 84 s (1,800 k-points) on 16 vCPUs (AMD EPYC).", "r²SCAN single point (10 atoms, 392 k-points): 41 s on 4 vCPUs (AMD EPYC).", "Together these used 34 vCPU-minutes."]}}